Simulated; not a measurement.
{"formula": "MgAl2S4", "space_group": "Pnma", "property": "point defect", "of": {"defect": "Mg on Al's site", "site": ["Al", "4a", 0, 0, 0]}, "method": {"name": "r²SCAN supercell at one k-point, searched from several starting structures in PBEsol, corrected for its size, and set against HSE06's band edges", "program": "VASP 6.6.1, with our DFT code for the band edges and the permittivity, and pydefect 0.10.1 for the correction", "known_error": "This sort of defect wasn't checked systematically, but donors' levels deeper than 0.1 eV were 0.4 eV from measured ones on average, and anion vacancies' 0.6 eV, and localised holes were up to 0.8 eV too deep; formation energies were 0.5 eV off for Schottky and Frenkel pairs, nearly all in halides, and a like calculation of neutral oxygen vacancies was 0.8 eV off."}, "notes": ["Charges from +1 to −1 were calculated, in a supercell of 112 atoms whose images lie 13.9 Å apart. There, at one mean-value k-point, away from Γ, VASP relaxed nine defect structures with PBEsol, and then, with r²SCAN, the best at each charge that the defect held. A relaxation stops, often at its first step in the second functional, once it is predicted to gain under 4 meV more in the first or 8 meV in the second, and that gain is counted. One that runs out of steps may have up to 50 meV left. The size correction (after Kumagai and Oba) uses a static permittivity of 9.3 to 10.1 by axis. Of two sites it is on the one that is lowest at a charge of −1, by 0.57 eV in PBEsol. Its other charges were started only there, and on another site its levels may differ.", "The remaining notes are on the crystal's structure and ground state.", "The gap in r²SCAN is typically 20 to 30% too narrow, by our tests."], "caution": "Some of these results are doubtful; see the notes after them.", "structure": {"cell": {"a": 12.549, "b": 7.234, "c": 5.925}, "sites": [["Mg", "4c", 0.2347, 0.25, 0.4979], ["Al", "4a", 0, 0, 0], ["Al", "4c", 0.4149, 0.25, 0.91], ["S", "4c", 0.0739, 0.25, 0.7711], ["S", "4c", 0.4158, 0.25, 0.2868], ["S", "8d", 0.158, 0.5048, 0.2396]], "relaxed_in": "r²SCAN", "starting_structure": "a measured one from the Crystallography Open Database"}, "values": {"host_band_gap_eV": 4.06, "stable_charges": [0, -1], "further_charges_may_be_stable": true, "transition_levels": [{"charges": "0/-1", "above_valence_band_eV": 0.77, "below_conduction_band_eV": 3.29, "kind": "hole localised at the defect"}], "formation_energy_with_fermi_level_at_valence_band_top_eV": {"0": 1.09, "-1": 1.86}, "formation_energy_with_fermi_level_in_mid_gap_eV": -0.17, "growth_for_these_energies": {"favours_the_defect": "most", "chemical_potentials_from_elements_at_0_K_eV": {"Mg": -3.35, "Al": -3.23}, "in_equilibrium_with": ["elemental S", "solid MgS from the Materials Project"]}, "opposite_growth": {"chemical_potentials_from_elements_at_0_K_eV": {"Mg": -1.51, "Al": 0.0}, "in_equilibrium_with": ["elemental Al", "solid Al₂S₃ from the Materials Project"], "adds_to_formation_energy_eV": 1.39}, "unpaired_electrons": {"0": 1, "-1": 0}, "capture_of_a_carrier": {"charge_before": 0, "captures": "electron", "zero_phonon_line_eV": 3.29, "relaxation_energy_eV": 0.63, "mean_phonon_energy_meV": 37, "huang_rhys_factor": 17.2, "classical_barrier_to_nonradiative_capture_eV": 2.83, "emission_peak_if_radiative_eV": 2.66, "emission_width_at_300_K_eV": 0.46}}, "ground_state": {"method": "r²SCAN", "program": "our DFT code", "energy_above_hull_meV_per_atom": 0, "magnetic_order": "none"}, "notes_on_the_results": {"notes": ["Aligned by the mean electrostatic potential, HSE06's valence-band top lies 0.44 eV below r²SCAN's, and its conduction-band bottom 0.08 eV above r²SCAN's, whose gap is 3.53 eV with the supercell's settings. Unless it is said below, a deep level stays put while those edges move, so its depth changes by that edge's shift.", "At the level (0/−1) the hole is localised on a single S (one with 1 Al and 3 Mg neighbours). Its energy is taken from the orbital that it empties, in the distorted cell with that orbital filled, since r²SCAN would spread it out, and moves with the valence-band top from r²SCAN to HSE06. It isn't known whether the defect can turn positive, since no starting structure put a second hole into the first one's distortion.", "At a charge of −1, it has 6 S at 2.55 to 2.58 Å, where Al had 6 S at 2.44 Å. At a charge of 0 the defect has the localised hole. 65% of its orbital is on one S, with 7% on another S nearby. The first S's bond to Al, of 2.22 Å, lengthens by 0.05 Å, and its 3 bonds to Mg, of 2.51 to 2.59 Å, lengthen by between 0.07 and 0.45 Å. The S moves 0.23 Å relative to those neighbours.", "At a charge of 0 the defect can capture an electron from the conduction-band bottom, which frees 3.29 eV. The atoms then move, by 2.4 amu^½ Å in mass-weighted distance, and give 0.63 eV to phonons, so the emission peaks at 2.66 eV. Of that relaxation, 0.14 eV is the correction for the cell's size, mostly for the ions' polarisation beyond it. The motion and its forces are only those within the cell. By the forces that set off that motion, the phonons' mean energy is 37 meV, and so the Huang–Rhys factor is 17. That makes the band 0.36 eV wide at half its height in the cold, and 0.46 eV at 300 K. The two states' parabolas cross 2.8 eV up, which is the classical barrier to capture without light. Any error in HSE06's gap passes into these energies. Stiff modes rule the phonons' mean energy, so the Huang–Rhys factor is a lower bound. In our tests in GaN, this method's emission peaks were 0.15 to 0.9 eV too low.", "By this method a hole also traps itself in the perfect crystal, by 0.26 eV, so no more than the rest of its depth binds it to the defect.", "With the Fermi level less than 2.20 eV below the conduction-band bottom its energy is below zero, so it would form until it had pushed the Fermi level back.", "Only the nearest neighbours are listed, so longer bonds may be left out. HSE06 often makes so wide a gap too narrow, by a few tenths of an eV or, in the widest, by over 2 eV, so levels may lie further from one edge or both than is given, and one just inside the true gap may be missed. The edges' error also passes into the formation energies of charged states, and of those with a shallow or localised carrier.", "The remaining notes are on the crystal's structure and ground state.", "Only estimates put some other structures of this formula higher, so one may still be lower. They rest on stored DFT results in ABINIT's r²SCAN, shifted by a fit to the scale of our DFT code's r²SCAN. Only the shift depends on structures that a learned potential relaxed."]}, "run_times": {"this_property": ["Our DFT code, r²SCAN single point (28 atoms, 16 k-points): 13 s on 4 vCPUs (AMD EPYC).", "Our DFT code, HSE06 single point with band energies (28 atoms, 18 k-points, bands at 4 k-points): 3.2 min on 16 vCPUs (AMD EPYC).", "Our DFT code, r²SCAN single point with band energies (28 atoms, 40 k-points, bands at 4 k-points): 18 s on 4 vCPUs (AMD EPYC).", "Our DFT code, r²SCAN DFPT Γ-point phonons, permittivity and Born charges with their ground state (28 atoms, 16 k-points, further k-points of its own for the field's response): 67 s on 16 vCPUs (AMD EPYC).", "pydefect, finite-size charge corrections, 17 runs: 2 to 4 s each on 4 vCPUs, summing to 43 s.", "Its runs, timed or not, include those on the perfect crystal, and any on an element, but not those behind its hull of competing phases."]}}